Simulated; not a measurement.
{"formula": "Na3CeF8", "space_group": "Pm-3m", "property": "relaxed structure and formation energy", "method": {"name": "r²SCAN", "program": "dft", "known_error": "On oxides and halides in our tests, it missed measured formation enthalpies by 0.07 eV per atom and volumes by 1% on average. Its competing phases and elements may have used any of our builds. Put on one zero, their energies agreed within 0.13 meV per atom in nine of ten, but about one magnetic run in fifty ended in another state."}, "notes": ["A learned potential took the relaxation's first steps, and DFT finished it. No distortion of lower symmetry was looked for, except any that an order of spins or orbitals brings, so the crystal may be unstable against one.", "The hull is built from a list of measured and predicted phases of these elements, in the same method. Most of those were relaxed by a learned potential and then loosely by DFT, which in a few left the potential's cell as it was.", "The states at the Fermi level are averaged over about 0.1 eV.", "The formation energy is relative to bcc Na, fcc Ce and F₂ molecules.", "r²SCAN leaves the 4f electron of trivalent Ce at the Fermi level, which can make an insulator a metal. A partly filled 4f shell has several states in r²SCAN, and a calculation can end in one that is up to 0.1 eV per atom above the lowest.", "Without a U, r²SCAN can turn an insulating oxide or halide with moments into a metal.", "r²SCAN can give a metal moments that are too large, or that the real one lacks, and can choose the wrong order."], "caution": "Some of these results are doubtful; see the notes after them.", "values": {"formation_energy_eV_per_atom": -3.144, "energy_above_hull_meV_per_atom": 50, "cohesive_energy_eV_per_atom": 4.33, "band_gap_eV": 0.0, "states_at_fermi_level_per_eV_per_atom": 0.63, "unenhanced_sommerfeld_coefficient_mJ_per_K2_per_mol_of_atoms": 1.48, "density_g_per_cm3": 3.73, "volume_Å3_per_atom": 13.41, "magnetic_order": "ferromagnetic", "kind_of_order_is_decided_in_this_method": false, "net_moment_μB_per_formula_unit": 1.0, "dimensions_of_bonding": 3, "is_polar": false, "nearest_neighbours_Å": {"Ce–F": 2.26, "Na–F": 2.39}, "neighbours": {"Na": "8 F at 2.39 Å [NaF₈ cube]", "Ce": "8 F at 2.26 Å [CeF₈ cube]", "F": "1 Ce at 2.26 Å and 3 Na at 2.39 Å"}, "shortest_distances_of_other_pairs_Å": {"Na–Na": 3.85, "Na–Ce": 3.85}, "lowest_mixture_of_other_formulas": [{"formula": "Na2CeF6", "space_group": "P321", "share_of_atoms": 0.75, "formation_energy_eV_per_atom": -3.597, "structure_is_from": "the Materials Project"}, {"formula": "NaF", "space_group": "Fm-3m", "share_of_atoms": 0.167, "formation_energy_eV_per_atom": -2.951, "structure_is_from": "the Materials Project"}, {"formula": "F2", "space_group": "C2/c", "share_of_atoms": 0.083, "formation_energy_eV_per_atom": -0.048, "structure_is_from": "the Materials Project"}], "energy_above_that_mixture_meV_per_atom": 50}, "structure": {"cell": {"a": 5.439}, "sites": [["Na", "3c", 0, 0.5, 0.5], ["Ce", "1a", 0, 0, 0], ["F", "8g", 0.2399, 0.2399, 0.2399]], "relaxed_in": "r²SCAN", "before_relaxation": {"source": "a calculated one from the Alexandria database", "space_group": "Pm-3m", "cell": {"a": 5.536}, "sites": [["Na", "3c", 0, 0.5, 0.5], ["Ce", "1a", 0, 0, 0], ["F", "8g", 0.2377, 0.2377, 0.2377]]}}, "notes_on_the_results": {"notes": ["Through its 8 F, Na shares edges with 8 Na and 4 Ce. Through its 8 F, Ce shares edges with 12 Na.", "Another structure of this formula, one built by analogy with a form of Na₃UF₈, in space group I4/mmm, is level with the crystal, and has nearly the same volume.", "The magnetic order is undecided, since a rougher run with opposed spins, which are slight within the atomic spheres, ended near or below parallel spins and wasn't followed up.", "Its Fermi level lies about 0.2 eV below a gap of about 2.9 eV, with 1 hole between them for every 12 atoms."]}, "run_times": {"relaxation_and_ground_state": ["The learned potential PET-MAD, first guess at the structure, which DFT may not use (12 atoms): 17 s on 4 vCPUs (AMD EPYC).", "r²SCAN single point, 11 runs: from 7 s (12 atoms, 108 k-points, light settings) to 32 s (24 atoms, 64 k-points, spin-polarised, light settings) on 4 vCPUs (Intel Xeon), summing to 3.0 min.", "r²SCAN relaxation (12 atoms, 256 k-points, spin-polarised, 6 steps): 11 s on 16 vCPUs (Intel Xeon).", "r²SCAN single point (12 atoms, 108 k-points, spin-polarised, light settings): 10 s on 4 vCPUs (Intel Xeon).", "r²SCAN single point with band energies, 2 runs (12 atoms, 9×9×9 k-mesh, spin-polarised): 7 s (bands at 16 k-points) and 15 s (bands at 68 k-points) on 16 vCPUs (Intel Xeon).", "Together these used 22 vCPU-minutes."]}}